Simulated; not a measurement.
{"material": "amorphous Si₂N₂O", "defect": "interstitial N", "method": "These results are calculated by density functional theory, in the hybrid HSE06 unless a key names another functional. The film is modelled by 6 periodic cells, with no surface, which were chosen from 32 for a low energy, a wide gap and few dangling bonds. First the learned potential PET-MAD-S 1.6 quenched 1 from the melt at about 60 K/ps, with springs to keep hot anions from pairing; learned NEP potentials quenched 5 from the melt at about 4 K/ps and a chosen density, with springs against gas molecules, and the learned PET-MAD-S 1.6 annealed those. r²SCAN then aged each by keeping whichever of over 100 local disturbances lowered it, and r²SCAN+rVV10 relaxed it to zero stress. Plain r²SCAN then relaxed its atoms once more. Each site is a random hollow of a cell. The film only relaxes about the defect, and isn't melted or annealed with it. The search can move the defect by a bond or more, and to another place at each charge. Our plane-wave PAW DFT code relaxed each charge at fixed volume and spin, first in r²SCAN (500 eV) from distorted starts and from the neighbouring charges' structures, and then in HSE06 (450 eV) from the best of those, at the k-point (¼, ¼, ¼), with Γ too for the band edges. Spin–orbit coupling and zero-point motion are left out. Charged cells have Kumagai and Oba's correction, and vertical levels that of Gake et al., both in our own code, with the film's dielectric constants from perturbation theory in r²SCAN, at Γ in one to three of its cells.", "known_error": "In our tests, mostly on vacancies, H and main-group guests in oxides and nitrides, a site's thermodynamic level in HSE06 moved by 0.05 eV in VASP at the same structures (root mean square), by 0.2 in a cell four times as large, and by 0.2 with 60% more starts, which moved a mean of six sites by 0.1. Most hardly moved, and a few by 1 eV or more. Those starts moved HSE06's vertical levels by 0.4 eV, and formation energies in both HSE06 and r²SCAN by 0.2, apart from two sites in Si₃N₄. Where we compared them, HSE06's gaps of such cells lay from about 1.5 eV under measured ones (SiO₂ and AlN) to about 1 over (Nb₂O₅), so whether a level near an edge is in a real film's gap isn't settled.", "check_against_measurements": "We found no measured level of an identified defect in an amorphous nitride. In HSE06, eleven vertical levels in amorphous oxides were 0.9 eV from measured absorption, photoemission and detrapping energies (root mean square), which misses our bar of 0.6, though an absorption also has the attraction that these leave out. The error in a change was 1.2 eV, against 2.1 for predicting none. HSE06's thermodynamic levels in two silicate glasses failed against redox potentials in melts: under 80% of pairs were in order, and changes were worse than predicting none. A melt compensates each charge and these cells don't, and the errors follow the defect's charge, by about 1 eV for each unit.", "definitions": "A level is the Fermi level at which two relaxed charges are equal in energy, whatever barrier lies between them. A vertical level keeps the atoms of its first charge, and has no attraction between electron and hole. Each method's edges are its own highest filled and lowest empty levels of the same cell with nothing added. They can be tail states, and they and the film's own traps can lie on the miscoordinated atoms that a fast quench leaves. U is the level at which a charge gains an electron less that at which it loses one. It is given only at sites where every carrier is on or beside the defect, so its mean needn't be the difference of the mean levels. A carrier counts as spread if under about half of it lies in a sphere of 15 atoms' volume. So small a cell can't hold a shallow, hydrogen-like state. A state with no unpaired electron is spin-restricted. Each method has its own state of each charge, which is the lowest that it found, except that one with a spread carrier has to be 0.7 eV lower to count, and one with a carrier trapped elsewhere 0.5 eV. Charges that weren't tried can be lower, as the film itself can trap further carriers. A bond is any contact within 0.45 Å of the covalent radii's sum that no third atom bridges at over 80°. Formation energies have the Fermi level at the method's own valence edge, and exchange atoms with N₂ molecules. They leave out what the glass itself gained, where undoing the defect shows a gain.", "charges_tried": ["+1", "0", "−1", "−2"], "charges_left_out_as_too_large_for_the_cell": ["−3"], "sites": 6, "levels": [{"charges": "+1/0", "above_valence_edge_in_hse06_ev": {"mean": 1.17, "standard_deviation": 0.16, "sites": 6}, "below_conduction_edge_in_hse06_ev": {"mean": 3.52, "standard_deviation": 0.33, "sites": 6}, "above_valence_edge_by_site_in_hse06_ev": [1.03, 1.27, 1.09, 1.37, 1.3, 0.97], "above_valence_edge_in_r2scan_ev": {"mean": 0.53, "standard_deviation": 0.19, "sites": 6}}, {"charges": "0/−1", "above_valence_edge_in_hse06_ev": {"mean": 1.5, "standard_deviation": 0.5, "sites": 6}, "below_conduction_edge_in_hse06_ev": {"mean": 3.19, "standard_deviation": 0.48, "sites": 6}, "above_valence_edge_by_site_in_hse06_ev": [1.31, 1.97, 0.64, 1.39, 1.88, 1.78], "above_valence_edge_in_r2scan_ev": {"mean": 0.82, "standard_deviation": 0.49, "sites": 6}}, {"charges": "−1/−2", "above_valence_edge_in_hse06_ev": {"mean": 3.36, "standard_deviation": 1.02, "sites": 6}, "below_conduction_edge_in_hse06_ev": {"mean": 1.32, "standard_deviation": 0.9, "sites": 6}, "above_valence_edge_by_site_in_hse06_ev": [4.9, 2.9, 2.96, 1.92, 3.87, 3.62], "above_valence_edge_in_r2scan_ev": {"mean": 2.48, "standard_deviation": 1.01, "sites": 6}}, {"charges": "+1/−1", "above_valence_edge_in_hse06_ev": {"mean": 1.33, "standard_deviation": 0.28, "sites": 6}, "below_conduction_edge_in_hse06_ev": {"mean": 3.35, "standard_deviation": 0.34, "sites": 6}, "above_valence_edge_by_site_in_hse06_ev": [1.17, 1.62, 0.86, 1.38, 1.59, 1.38], "above_valence_edge_in_r2scan_ev": {"mean": 0.68, "standard_deviation": 0.29, "sites": 6}}], "vertical_levels": [{"from_charge": "+1", "to_charge": "0", "above_valence_edge_in_hse06_ev": {"mean": 2.75, "standard_deviation": 0.28, "sites": 6}, "below_conduction_edge_in_hse06_ev": {"mean": 1.93, "standard_deviation": 0.35, "sites": 6}, "above_valence_edge_by_site_in_hse06_ev": [2.65, 2.57, 2.57, 3.28, 2.62, 2.83]}, {"from_charge": "0", "to_charge": "+1", "above_valence_edge_in_hse06_ev": {"mean": -0.21, "standard_deviation": 0.3, "sites": 4}, "below_conduction_edge_in_hse06_ev": {"mean": 4.8, "standard_deviation": 0.34, "sites": 4}, "above_valence_edge_by_site_in_hse06_ev": [null, 0.04, -0.4, -0.52, 0.05, null], "notes_on_hse06": ["At 2 of the 6 sites there is no value, as a carrier lay away from the defect, the orbital nearest the gap wasn't the defect's, the changed state wasn't found on it, or a calculation failed. The mean leaves such sites out.", "At 2 of the 6 sites it lies within the valence band."]}, {"from_charge": "0", "to_charge": "−1", "above_valence_edge_in_hse06_ev": {"mean": 3.8, "standard_deviation": 0.75, "sites": 6}, "below_conduction_edge_in_hse06_ev": {"mean": 0.88, "standard_deviation": 0.96, "sites": 6}, "above_valence_edge_by_site_in_hse06_ev": [2.59, 4.65, 4.13, 3.73, 4.38, 3.34], "notes_on_hse06": ["At 1 of the 6 sites it lies within the conduction band."]}, {"from_charge": "−1", "to_charge": "0", "above_valence_edge_in_hse06_ev": {"mean": 0.3, "standard_deviation": 0.42, "sites": 2}, "below_conduction_edge_in_hse06_ev": {"mean": 4.33, "standard_deviation": 0.43, "sites": 2}, "above_valence_edge_by_site_in_hse06_ev": [null, 0.0, null, null, null, 0.59], "notes_on_hse06": ["At 4 of the 6 sites there is no value, as a carrier lay away from the defect, the orbital nearest the gap wasn't the defect's, the changed state wasn't found on it, or a calculation failed. The mean leaves such sites out.", "At 1 of the 6 sites it lies within the valence band."]}, {"from_charge": "−2", "to_charge": "−1", "above_valence_edge_in_hse06_ev": {"mean": 0.83, "standard_deviation": 0.29, "sites": 3}, "below_conduction_edge_in_hse06_ev": {"mean": 3.99, "standard_deviation": 0.18, "sites": 3}, "above_valence_edge_by_site_in_hse06_ev": [1.13, null, null, null, 0.55, 0.82], "notes_on_hse06": ["At 3 of the 6 sites there is no value, as a carrier lay away from the defect, the orbital nearest the gap wasn't the defect's, the changed state wasn't found on it, or a calculation failed. The mean leaves such sites out."]}], "u_by_charge_in_hse06_ev": {"0": {"mean": 0.33, "standard_deviation": 0.47, "sites": 6}, "−1": {"mean": 1.87, "standard_deviation": 1.08, "sites": 6}}, "states_in_hse06": [{"charge": "+1", "sites_by_where_its_carriers_lie": {"on or beside the defect": 6}, "sites_where_it_is_the_lowest_of_the_charges_tried_somewhere_in_the_gap": 6, "sites_by_unpaired_electrons": {"0": 6}, "sites_with_a_new_bond_between_anions": {"N–N": 6}, "formation_energy_in_hse06_ev": {"mean": 1.25, "standard_deviation": 0.32, "sites": 6}, "formation_energy_in_r2scan_ev": {"mean": 1.8, "standard_deviation": 0.32, "sites": 6}}, {"charge": "0", "sites_by_where_its_carriers_lie": {"on or beside the defect": 6}, "sites_where_it_is_the_lowest_of_the_charges_tried_somewhere_in_the_gap": 5, "sites_by_unpaired_electrons": {"1": 6}, "sites_by_element_with_most_spin": {"N": 6}, "sites_with_a_new_bond_between_anions": {"N–N": 6}, "formation_energy_in_hse06_ev": {"mean": 2.42, "standard_deviation": 0.34, "sites": 6}, "formation_energy_in_r2scan_ev": {"mean": 2.33, "standard_deviation": 0.36, "sites": 6}}, {"charge": "−1", "sites_by_where_its_carriers_lie": {"on or beside the defect": 6}, "sites_where_it_is_the_lowest_of_the_charges_tried_somewhere_in_the_gap": 6, "sites_by_unpaired_electrons": {"0": 6}, "sites_with_a_new_bond_between_anions": {"N–N": 5, "N–O": 1}, "formation_energy_in_hse06_ev": {"mean": 3.92, "standard_deviation": 0.54, "sites": 6}, "formation_energy_in_r2scan_ev": {"mean": 3.15, "standard_deviation": 0.52, "sites": 6}}, {"charge": "−2", "sites_by_where_its_carriers_lie": {"on or beside the defect": 6}, "sites_where_it_is_the_lowest_of_the_charges_tried_somewhere_in_the_gap": 6, "sites_by_unpaired_electrons": {"1": 6}, "sites_by_element_with_most_spin": {"N": 6}, "formation_energy_in_hse06_ev": {"mean": 7.28, "standard_deviation": 0.92, "sites": 6}, "formation_energy_in_r2scan_ev": {"mean": 5.63, "standard_deviation": 0.96, "sites": 6}}], "film": {"cells": 6, "atoms_in_a_cell": {"N": 44, "O": 22, "Si": 44}, "atoms_of_all_its_cells_by_number_of_bonds_in_r2scan": {"N": {"2": 3, "3": 257, "4": 4}, "O": {"2": 128, "3": 4}, "Si": {"4": 259, "5": 5}}, "density_in_r2scan_rvv10_g_per_cm3": 2.84, "static_dielectric_constant_in_r2scan": 6.31, "electronic_dielectric_constant_in_r2scan": 3.33, "gap_in_hse06_ev": 4.68, "gap_in_r2scan_ev": 3.73, "cells_found_to_trap_one_hole_stably_with_nothing_added_in_hse06": "6 of 6", "level_of_that_hole_above_valence_edge_in_hse06_ev": {"mean": 0.44, "standard_deviation": 0.3, "sites": 6}, "cells_found_to_trap_one_electron_stably_with_nothing_added_in_hse06": "6 of 6", "level_of_that_electron_above_valence_edge_in_hse06_ev": {"mean": 3.75, "standard_deviation": 0.5, "sites": 6}}, "run_times": ["a batch of r²SCAN relaxations in our DFT code, 172 runs (110 to 111 atoms): 11 to 924 s each on 16 vCPUs (AMD EPYC, Intel Xeon).", "a batch of r²SCAN single points in our DFT code, 6 runs (110 atoms): 8 to 13 s each on 16 vCPUs (AMD EPYC).", "a batch of HSE06 relaxations in our DFT code, 46 runs (2 to 111 atoms): 13 to 499 s each on 16 vCPUs (AMD EPYC).", "a batch of HSE06 single points in our DFT code, 12 runs (110 to 111 atoms): 23 to 429 s each on 16 vCPUs (AMD EPYC)."]}